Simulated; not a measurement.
{"formula": "TlInSe2", "space_group": "I4/mcm", "property": "the elastic constants, and the bulk, shear and Young's moduli", "method": {"name": "small strains, starting from the crystal as relaxed in BEEF-vdW", "program": "VASP 6.6.1", "run_in": "BEEF-vdW", "as_run": ["VASP strained the relaxed crystal, in BEEF-vdW."], "by_quantity": ["bulk modulus: BEEF-vdW, Hill's mean"], "in_general": "The cell is strained slightly along each independent direction, its atoms are relaxed, and the elastic constants are read from the stresses, in the ground state's own method and magnetic order. The moduli are Hill's means for a dense polycrystal at 0 K. They say how a perfect crystal gives at first, and nothing of when it yields or breaks. Our DFT code, VASP or ABINIT gives the forces and stresses, and our own scripts fit the constants to them. Outside our DFT code they also relax the atoms, and they correct VASP's stress for its cutoff.", "caveats": ["The moduli of chains, molecules or separate atoms can depend strongly on how dispersion forces are treated. In our tests on seven such crystals, rVV10 multiplied r²SCAN's bulk modulus by 1.0 to 2.1, most in a noble gas and least in those with hydrogen bonds."]}, "notes": ["VASP strained the relaxed crystal, in BEEF-vdW.", "The moduli of chains, molecules or separate atoms can depend strongly on how dispersion forces are treated. In our tests on seven such crystals, rVV10 multiplied r²SCAN's bulk modulus by 1.0 to 2.1, most in a noble gas and least in those with hydrogen bonds."], "values": {"bulk_modulus_in_GPa": 22, "shear_modulus_in_GPa": 11, "Young's_modulus_in_GPa": 29}, "structure": {"cell": {"a": 8.355, "c": 7.035}, "sites": [["Tl", "4a", 0, 0, 0.25], ["In", "4b", 0, 0.5, 0.25], ["Se", "8h", 0.1697, 0.6697, 0]], "relaxed_in": "BEEF-vdW", "starting_structure": "a measured one from the Crystallography Open Database"}, "notes_on_the_results": {"notes": ["Elastic constants in GPa (atoms relaxed under strains of about 1%, x along a and y in the plane of a and b): C₁₁ = 33.8, C₁₂ = 13.3, C₁₃ = 10.7, C₃₃ = 66.3, C₄₄ = 9.1, C₆₆ = 8.6.", "A polycrystal, by Hill's mean: bulk modulus 21.9 GPa, shear modulus 11.2 GPa, Young's modulus 28.7 GPa, Poisson's ratio 0.28."]}, "run_times": {"this_calculation": ["The learned potential PET-OMat, finite-difference Hessian to precondition DFT's relaxation, 5 runs (8 atoms): 10 to 12 s each on 4 vCPUs (AMD EPYC), summing to 55 s.", "VASP, BEEF-vdW relaxation in a fixed cell for the elastic constants, 5 runs (8 atoms, 72 k-points): from 46 s (1 step) to 3.3 min (3 steps) on 16 vCPUs, summing to 12 min.", "Together these used 3.2 vCPU-hours."]}}